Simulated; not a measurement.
{"material": "amorphous SiO₂/largely crystalline HfO₂ with an oxide layer of Te", "family": "dipole layers between amorphous silica and largely crystalline hafnia", "design": {"dopant": "Te", "codopant": null, "share": 50}, "added_cations_1e14_per_cm2": {"Te": 7.26}, "method": "Learned potentials made this structure. NEP89 quenched the two films, and PET-MAD relaxed them, and then, with every mass set to 25 u, melted the middle of the stack at 5000 K, held it at 3200 K for 4.5 ps, cooled it to 1400 K in 9 ps and then to 100 K, and relaxed it. r²SCAN at 500 eV (PAW, Γ point, dipole correction) then relaxed it for up to 12 steps, towards 0.12 eV/Å. Atoms tagged 0 stayed where the potentials put them, and those tagged 2 moved as one body. The undoped stacks' and crystalline oxides' values were calculated beforehand in the DFT code, with the same PAW files. A threshold shift is the vacuum step of a blank, which is the same stack with a layer of HfO₂, less this stack's.", "check_against_measurements": "This method missed its check: for six elements, differences between mean shifts were 0.32 V off, where 0.25 was allowed and predicting no change gives 0.44. That supports a large change's direction, and not its size. The other quantities are unchecked. No measured shift was compared for Te.", "limits": "There is no silicon channel, gate metal or fixed charge, and the layer was put at the interface by hand. The potentials have no explicit long-range electrostatics. PET-MAD's energies favour large dipoles more than r²SCAN's do, so it probably exaggerates differences between layers. The slab's free faces can set its gap. The melt's height is fixed by an assumed volume for each oxide, which the added thickness mostly repeats.", "note": "This is one small glass. Its step scatters from glass to glass by 0.6 to 1.2 V, depending on the layer, so only the mean of many is a prediction. A state's shares are as the DFT code divides it among the atoms, and another division would give other shares.", "zero_of_the_shifts": "The blank only adds HfO₂ to HfO₂, which should shift nothing, yet its vacuum step lies 0.26 ± 0.05 V from that of the stack with no layer, for an unknown cause. So the zero of these shifts is unsure by about that much, and those from the blank were mostly more negative than the measured ones.", "threshold_shift_of_all_cells_V": {"mean": -0.907, "standard_error": 0.072, "cells": 128, "mean_from_the_stack_with_no_layer": -0.642}, "r2SCAN": {"vacuum_step_hafnia_less_silica_eV": -0.232, "slab_gap_eV": 2.568, "highest_filled_state_shares": {"O": 0.75, "Si": 0.0, "Hf": 0.03, "Te": 0.23}, "lowest_empty_state_shares": {"O": 0.44, "Si": 0.04, "Hf": 0.0, "Te": 0.52}, "threshold_shift_V": -1.058, "largest_force_left_eV_per_angstrom": 0.113, "dopants": {"Te": {"effective_coordination_number": 3.46, "oxygen_bond_angstrom": 1.944, "share_of_its_oxygens_on_Si": 0.24, "share_of_its_oxygens_on_Hf": 0.56}}, "Si_O_Si_bridges": 45, "oxygens_on_one_Si": 7, "O_O_bonds": 0}, "structure_from_the_learned_potentials": {"cell_angstrom": [10.5, 10.5, 30.0], "elements": "O O O Si O Si Si Si Si O O O Si O O Si O O Si O Si O O Si O Si O Si O Si O O O O O Si O O Si O Si O O O O O O Si O O O O O O O Si O Si Si Si Si O Si O O O O O Si O O O O Hf O Hf Hf O O O O O O O O O Hf Hf O O O Hf O Hf O O O O Hf O Hf O O O Hf O Hf Hf O O O O Hf Hf Hf O Hf Hf O Hf O O O Hf Hf Hf O O O Hf O Hf O O O O O O O O Hf O O O Te O Te O O O Te Te Te Te O O O O O O O O O O O Te O Te", "tags": "101001111001011111000011000010001111110101010010000100011110101101010100221221221222211121211122222122112111212212211112111122121221112121111222111111111111111111111111", "positions_angstrom": [[3.113, 5.433, 9.969], [8.64, 5.703, 7.545], [2.299, 9.858, 9.154], [5.654, 4.928, 6.735], [6.681, 10.021, 8.844], [5.938, 0.909, 9.12], [0.733, 4.22, 11.936], [2.572, 6.61, 13.524], [1.754, 4.891, 9.232], [6.353, 4.644, 8.181], [8.553, 8.902, 7.426], [5.666, 1.315, 12.337], [1.719, 0.686, 8.526], [8.273, 0.868, 12.016], [7.811, 6.092, 11.818], [9.401, 10.372, 11.414], [4.696, 0.463, 10.085], [10.112, 7.078, 15.642], [2.967, 1.622, 5.956], [2.766, 3.223, 5.645], [8.082, 9.222, 8.924], [2.188, 3.916, 8.014], [7.813, 7.782, 9.688], [1.565, 1.472, 11.409], [8.873, 7.211, 5.397], [7.969, 4.474, 8.391], [9.904, 9.843, 5.385], [2.728, 4.519, 6.599], [2.983, 0.951, 11.924], [0.227, 0.651, 5.926], [0.451, 7.987, 6.767], [4.494, 1.259, 5.463], [9.658, 4.336, 12.291], [9.14, 10.075, 9.831], [8.403, 4.441, 9.922], [2.45, 8.314, 9.397], [1.507, 1.68, 9.794], [5.648, 6.33, 10.498], [8.563, 2.838, 6.004], [6.827, 6.749, 19.158], [8.208, 5.837, 5.974], [6.861, 1.884, 10.035], [2.876, 1.287, 7.551], [6.144, 9.548, 14.756], [8.455, 3.114, 7.617], [5.592, 3.574, 5.869], [7.694, 1.304, 17.229], [9.53, 8.482, 6.213], [0.432, 0.506, 7.542], [6.58, 5.996, 5.926], [1.726, 0.815, 5.264], [0.355, 0.464, 11.725], [4.114, 5.325, 6.86], [0.811, 6.047, 8.553], [7.326, 1.817, 5.588], [6.957, 7.21, 10.953], [4.374, 9.517, 12.594], [4.471, 0.391, 11.713], [4.068, 6.452, 10.793], [1.43, 6.865, 7.301], [7.028, 1.861, 11.652], [1.761, 5.754, 6.15], [8.253, 4.556, 11.525], [1.331, 2.791, 12.33], [8.563, 4.352, 5.318], [0.014, 1.645, 16.917], [5.712, 1.647, 7.702], [3.69, 7.962, 10.332], [5.797, 2.002, 6.131], [6.602, 8.459, 11.892], [2.737, 7.598, 7.931], [9.898, 2.016, 5.622], [8.165, 3.094, 22.922], [9.638, 10.093, 24.307], [1.493, 8.395, 21.108], [9.64, 3.093, 24.307], [1.801, 8.343, 23.204], [6.613, 10.065, 19.107], [0.434, 4.841, 24.674], [2.914, 6.593, 22.919], [9.061, 3.029, 19.133], [5.635, 6.595, 22.725], [8.493, 1.344, 24.735], [3.242, 4.843, 24.733], [8.163, 6.596, 22.923], [3.744, 3.065, 19.308], [5.261, 3.057, 20.641], [2.708, 8.337, 19.437], [0.434, 8.344, 24.678], [9.421, 8.318, 20.818], [5.634, 10.093, 22.726], [5.308, 10.055, 20.644], [1.948, 7.933, 17.184], [3.312, 6.649, 16.455], [0.388, 3.092, 22.719], [5.682, 1.342, 24.682], [2.916, 3.093, 22.919], [8.494, 8.345, 24.736], [4.388, 3.092, 24.309], [6.748, 1.323, 21.05], [7.051, 1.344, 23.211], [3.241, 1.344, 24.732], [2.44, 5.709, 14.868], [3.977, 6.677, 18.894], [7.053, 4.844, 23.209], [1.413, 9.999, 19.118], [5.412, 6.661, 20.562], [0.054, 10.126, 20.6], [0.385, 10.092, 22.72], [6.833, 4.77, 20.984], [0.386, 6.594, 22.72], [8.494, 4.846, 24.734], [7.951, 8.449, 19.309], [7.049, 8.344, 23.212], [1.803, 4.841, 23.204], [1.49, 1.437, 20.924], [2.822, 4.91, 19.414], [2.799, 1.197, 19.279], [1.498, 4.711, 21.075], [4.385, 10.092, 24.31], [9.162, 10.158, 19.074], [10.375, 4.558, 16.988], [4.227, 1.248, 20.86], [0.106, 6.679, 20.651], [1.802, 1.343, 23.203], [9.639, 6.594, 24.307], [6.748, 8.4, 21.085], [5.683, 4.842, 24.679], [3.939, 9.998, 19.004], [4.386, 6.592, 24.309], [5.637, 3.092, 22.725], [7.961, 1.295, 19.375], [9.489, 8.922, 12.18], [9.472, 1.373, 20.868], [3.241, 8.343, 24.731], [4.19, 8.304, 20.875], [0.433, 1.344, 24.675], [9.482, 5.017, 20.506], [8.754, 3.021, 15.088], [3.54, 7.748, 14.463], [0.099, 3.114, 20.556], [2.913, 10.093, 22.92], [8.162, 10.094, 22.923], [5.681, 8.343, 24.684], [5.379, 8.219, 13.57], [7.275, 3.401, 12.089], [9.16, 5.027, 15.622], [1.539, 6.577, 19.334], [1.06, 8.004, 10.265], [5.048, 7.725, 16.612], [7.861, 4.629, 19.192], [1.494, 3.134, 16.838], [5.954, 9.388, 16.754], [0.141, 7.416, 11.837], [2.638, 1.653, 17.315], [1.261, 3.309, 18.821], [1.479, 5.505, 12.541], [9.695, 7.382, 18.463], [7.631, 8.657, 17.114], [0.788, 4.258, 10.321], [3.817, 6.366, 12.394], [1.493, 7.886, 13.07], [6.555, 3.064, 19.07], [7.709, 5.251, 16.709], [4.315, 4.947, 20.831], [8.97, 1.324, 15.874], [2.842, 4.87, 17.33], [10.484, 8.287, 16.987]]}, "structure_after_r2SCAN": {"cell_angstrom": [10.5, 10.5, 30.0], "elements": "O O O Si O Si Si Si Si O O O Si O O Si O O Si O Si O O Si O Si O Si O Si O O O O O Si O O Si O Si O O O O O O Si O O O O O O O Si O Si Si Si Si O Si O O O O O Si O O O O Hf O Hf Hf O O O O O O O O O Hf Hf O O O Hf O Hf O O O O Hf O Hf O O O Hf O Hf Hf O O O O Hf Hf Hf O Hf Hf O Hf O O O Hf Hf Hf O O O Hf O Hf O O O O O O O O Hf O O O Te O Te O O O Te Te Te Te O O O O O O O O O O O Te O Te", "tags": "101001111001011111000011000010001111110101010010000100011110101101010100221221221222211121211122222122112111212212211112111122121221112121111222111111111111111111111111", "positions_angstrom": [[3.13, 5.434, 9.959], [8.64, 5.703, 7.545], [2.29, 9.857, 9.145], [5.654, 4.928, 6.735], [6.681, 10.021, 8.844], [5.94, 0.912, 9.118], [0.737, 4.258, 11.926], [2.579, 6.717, 13.489], [1.765, 4.899, 9.231], [6.353, 4.644, 8.181], [8.553, 8.902, 7.426], [5.645, 1.346, 12.304], [1.719, 0.686, 8.526], [8.258, 0.889, 12.004], [7.805, 6.102, 11.804], [9.39, 10.394, 11.408], [4.68, 0.487, 10.058], [9.933, 7.346, 15.465], [2.967, 1.622, 5.956], [2.766, 3.223, 5.645], [8.082, 9.222, 8.924], [2.188, 3.916, 8.014], [7.814, 7.784, 9.684], [1.558, 1.506, 11.401], [8.873, 7.211, 5.397], [7.969, 4.474, 8.391], [9.904, 9.843, 5.385], [2.728, 4.519, 6.599], [2.975, 0.982, 11.905], [0.227, 0.651, 5.926], [0.451, 7.987, 6.767], [4.494, 1.259, 5.463], [9.661, 4.353, 12.257], [9.136, 10.085, 9.823], [8.409, 4.446, 9.914], [2.438, 8.314, 9.397], [1.503, 1.693, 9.78], [5.65, 6.341, 10.482], [8.563, 2.838, 6.004], [6.589, 7.076, 18.986], [8.208, 5.837, 5.974], [6.863, 1.893, 10.019], [2.876, 1.287, 7.551], [6.042, 9.787, 14.624], [8.455, 3.114, 7.617], [5.592, 3.574, 5.869], [7.519, 1.618, 17.066], [9.53, 8.482, 6.213], [0.432, 0.506, 7.542], [6.58, 5.996, 5.926], [1.726, 0.815, 5.264], [0.335, 0.514, 11.709], [4.114, 5.325, 6.86], [0.811, 6.047, 8.553], [7.326, 1.817, 5.588], [6.952, 7.223, 10.954], [4.378, 9.515, 12.501], [4.457, 0.413, 11.687], [4.072, 6.466, 10.789], [1.43, 6.865, 7.301], [7.015, 1.883, 11.638], [1.761, 5.754, 6.15], [8.249, 4.57, 11.518], [1.343, 2.831, 12.317], [8.563, 4.352, 5.318], [-0.154, 1.948, 16.832], [5.712, 1.647, 7.702], [3.688, 7.968, 10.313], [5.797, 2.002, 6.131], [6.614, 8.475, 11.888], [2.737, 7.598, 7.931], [9.898, 2.016, 5.622], [7.887, 3.418, 22.75], [9.361, 10.417, 24.135], [1.227, 8.727, 20.924], [9.363, 3.417, 24.135], [1.524, 8.667, 23.032], [6.345, 10.384, 18.909], [0.157, 5.165, 24.502], [2.637, 6.917, 22.747], [8.814, 3.345, 18.978], [5.358, 6.919, 22.553], [8.216, 1.669, 24.563], [2.964, 5.167, 24.561], [7.885, 6.92, 22.751], [3.513, 3.389, 19.172], [5.017, 3.363, 20.476], [2.448, 8.672, 19.254], [0.156, 8.668, 24.505], [9.159, 8.627, 20.646], [5.356, 10.418, 22.554], [5.04, 10.373, 20.472], [1.718, 8.229, 17.015], [3.157, 6.952, 16.43], [0.11, 3.417, 22.547], [5.405, 1.667, 24.51], [2.639, 3.418, 22.746], [8.216, 8.67, 24.564], [4.11, 3.416, 24.137], [6.475, 1.63, 20.874], [6.774, 1.669, 23.039], [2.963, 1.668, 24.56], [2.322, 5.91, 14.858], [3.727, 6.957, 18.67], [6.775, 5.168, 23.037], [1.162, 10.321, 18.939], [5.168, 6.983, 20.379], [-0.199, 10.444, 20.431], [0.108, 10.416, 22.548], [6.588, 5.094, 20.772], [0.108, 6.918, 22.548], [8.217, 5.17, 24.562], [7.71, 8.767, 19.131], [6.772, 8.669, 23.04], [1.526, 5.166, 23.032], [1.219, 1.758, 20.75], [2.558, 5.207, 19.299], [2.548, 1.53, 19.107], [1.21, 5.031, 20.914], [4.108, 10.417, 24.138], [8.916, 10.48, 18.911], [10.126, 4.854, 16.851], [3.953, 1.559, 20.698], [-0.146, 7.002, 20.483], [1.525, 1.668, 23.031], [9.361, 6.918, 24.134], [6.484, 8.739, 20.905], [5.405, 5.167, 24.507], [3.689, 10.331, 18.825], [4.108, 6.916, 24.137], [5.36, 3.417, 22.553], [7.718, 1.613, 19.214], [9.494, 8.953, 12.171], [9.202, 1.684, 20.718], [2.963, 8.667, 24.559], [3.925, 8.605, 20.674], [0.156, 1.668, 24.502], [9.198, 5.349, 20.311], [8.641, 3.25, 14.943], [3.557, 7.85, 14.402], [-0.157, 3.414, 20.396], [2.636, 10.418, 22.747], [7.885, 10.418, 22.75], [5.404, 8.667, 24.512], [5.408, 8.327, 13.587], [7.26, 3.422, 12.07], [9.01, 5.284, 15.394], [1.304, 6.896, 19.184], [1.048, 7.996, 10.248], [4.772, 8.262, 16.638], [7.63, 4.935, 19.019], [1.292, 3.489, 16.679], [5.776, 9.845, 16.638], [0.133, 7.443, 11.832], [2.465, 2.043, 17.16], [1.032, 3.605, 18.675], [1.465, 5.565, 12.505], [9.472, 7.721, 18.276], [7.413, 9.018, 16.967], [0.799, 4.264, 10.312], [3.816, 6.393, 12.385], [1.511, 7.965, 12.985], [6.328, 3.368, 18.917], [7.486, 5.595, 16.302], [4.067, 5.28, 20.68], [8.851, 1.588, 15.774], [2.578, 5.131, 17.23], [10.256, 8.578, 16.786]]}, "run_times": ["melt and quench of 2 cells with the learned potential PET-MAD, 64 runs (168 atoms): 2,813 to 6,024 s each on 4 vCPUs (AMD EPYC, Intel Xeon).", "r²SCAN relaxation, 128 runs (168 atoms): 122 to 810 s each on 16 vCPUs (AMD EPYC, Intel Xeon).", "HSE06 single point, 4 runs (168 atoms): 427 to 714 s each on 16 vCPUs (AMD EPYC, Intel Xeon)."]}